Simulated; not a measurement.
{"formula": "Zr3AlC2", "space_group": "P6_3/mmc", "property": "phonon spectrum", "method": {"name": "harmonic phonons by finite displacements in r²SCAN", "program": "The DFT code for the forces and phonopy 4.13 for the interpolation, with our own scripts for the force constants and sums", "known_error": "In our tests on crystals that r²SCAN makes metals without moments, the entropy at 298 K was typically 2% from the measured one and at worst 13% too low (13 crystals), the highest optical frequency at Γ, without any longitudinal shift, typically 4% and at worst 14% (14), and the zone's boundary wasn't tested."}, "notes": ["The force constants are from frozen waves at 4 distinct wavevectors, on a superlattice that is at least 6 Å across.", "The electrons are smeared by 0.15 eV, which weakens any anomaly that comes from the Fermi surface.", "On a superlattice under 10 Å across the displacements may be off by 5% or more, since it has few of the long waves on which they rest.", "The sums over the modes are given whether or not the crystal survives to each temperature, and leave out anharmonicity, thermal expansion and the electrons' part.", "The k-points can move a metal's low modes far: in our tests a denser mesh raised one by half in one metal, and made a large imaginary one real in another.", "An instability that the Fermi surface causes between the calculated wavevectors could be missed, as could a weak one to a uniform strain.", "The Debye temperature is that of a Debye spectrum with the same mean frequency, and can lie far from the usual one, which rests on the sound waves.", "The dispersion's lines are in the reciprocal axes of the conventional cell, and run from Γ up to the wave that doubles the primitive cell. A point with * is interpolated, which is least sure for the lowest branches, and can make a real mode imaginary. On a superlattice under 10 Å across, a low mode with * can be off by half or more, as one was in our test of HfVGe."], "values": {"has_imaginary_modes": false, "highest_frequency_cm-1": 627, "optical_frequencies_at_gamma_cm-1": [55, 55, 85, 104, 104, 130, 130, 159, 159, 159, 171, 171, 192, 192, 194, 195, 195, 249, 281, 307, 323, 469, 477, 542, 542, 543, 543, 550, 550, 551, 551, 594, 597], "frequencies_at_zone_boundary_cm-1": {"A": [35, 35, 35, 35, 55, 55, 118, 118, 118, 118, 165, 165, 165, 165, 178, 178, 194, 194, 194, 194, 264, 264, 317, 317, 473, 473, 543, 543, 543, 543, 550, 550, 550, 550, 595, 595], "M": [55, 60, 110, 112, 182, 188, 188, 189, 192, 197, 197, 204, 206, 209, 211, 213, 235, 244, 254, 255, 274, 286, 307, 313, 501, 503, 520, 521, 546, 546, 549, 550, 580, 582, 626, 627], "L": [57, 57, 111, 111, 184, 184, 190, 190, 194, 194, 200, 200, 210, 210, 211, 211, 239, 239, 254, 254, 280, 280, 310, 310, 502, 502, 521, 521, 546, 546, 550, 550, 581, 581, 627, 627]}, "dispersion_cm-1": {"(ζ, 0, 0)": {"ζ = 0": [0, 0, 0, 55, 55, 85, 104, 104, 130, 130, 159, 159, 159, 171, 171, 192, 192, 194, 195, 195, 249, 281, 307, 323, 469, 477, 542, 542, 543, 543, 550, 550, 551, 551, 594, 597], "ζ = 1/4*": [84, 108, 113, 121, 123, 140, 158, 159, 160, 162, 175, 176, 188, 197, 199, 200, 202, 205, 227, 236, 263, 270, 307, 311, 489, 493, 541, 541, 552, 553, 553, 554, 563, 563, 589, 589], "ζ = 1/2": [55, 60, 110, 112, 182, 188, 188, 189, 192, 197, 197, 204, 206, 209, 211, 213, 235, 244, 254, 255, 274, 286, 307, 313, 501, 503, 520, 521, 546, 546, 549, 550, 580, 582, 626, 627]}, "(ζ, ζ, 0)": {"ζ = 0": [0, 0, 0, 55, 55, 85, 104, 104, 130, 130, 159, 159, 159, 171, 171, 192, 192, 194, 195, 195, 249, 281, 307, 323, 469, 477, 542, 542, 543, 543, 550, 550, 551, 551, 594, 597], "ζ = 1/3*": [78, 78, 100, 100, 193, 198, 198, 198, 198, 198, 217, 218, 218, 219, 219, 228, 254, 255, 255, 256, 256, 260, 304, 306, 507, 507, 510, 510, 563, 564, 582, 582, 583, 583, 596, 596], "ζ = 1/2": [55, 60, 110, 112, 182, 188, 188, 189, 192, 197, 197, 204, 206, 209, 211, 213, 235, 244, 254, 255, 274, 286, 307, 313, 501, 503, 520, 521, 546, 546, 549, 550, 580, 582, 626, 627]}, "(0, 0, ζ)": {"ζ = 0": [0, 0, 0, 55, 55, 85, 104, 104, 130, 130, 159, 159, 159, 171, 171, 192, 192, 194, 195, 195, 249, 281, 307, 323, 469, 477, 542, 542, 543, 543, 550, 550, 551, 551, 594, 597], "ζ = 1/4*": [18, 18, 29, 49, 49, 76, 109, 109, 126, 126, 161, 161, 165, 169, 169, 189, 192, 192, 195, 195, 254, 275, 311, 322, 470, 476, 542, 542, 543, 543, 550, 550, 551, 551, 594, 596], "ζ = 1/2": [35, 35, 35, 35, 55, 55, 118, 118, 118, 118, 165, 165, 165, 165, 178, 178, 194, 194, 194, 194, 264, 264, 317, 317, 473, 473, 543, 543, 543, 543, 550, 550, 550, 550, 595, 595]}}, "density_of_states": {"bin_width_cm-1": 40, "percent_of_modes": [0, 4, 7, 5, 19, 15, 10, 6, 0, 0, 0, 0, 7, 14, 9, 3]}, "mean_frequency_cm-1": 314, "mean_frequency_by_element_cm-1": {"Zr": 208, "Al": 174, "C": 542}, "debye_temperature_of_the_mean_frequency_K": 602, "widest_gap_cm-1": 146, "branch_groups": [{"branches": 22, "range_cm-1": [0, 286], "kinetic_energy_percent": {"Zr": 79, "Al": 20}}, {"branches": 2, "range_cm-1": [304, 323], "kinetic_energy_percent": {"Al": 79, "Zr": 20}}, {"branches": 12, "range_cm-1": [469, 627], "kinetic_energy_percent": {"C": 97}}], "zero_point_energy_meV_per_atom": 58.3, "vibrational_free_energy_meV_per_atom": {"50 K": 58, "100 K": 57, "200 K": 46, "298 K": 28, "600 K": -67, "1000 K": -248}, "vibrational_entropy_J_per_K_mol_atoms": {"50 K": 1.2, "100 K": 5.4, "200 K": 14.4, "298 K": 21.7, "600 K": 37.2, "1000 K": 49.4}, "isochoric_heat_capacity_J_per_K_mol_atoms": {"50 K": 3.1, "100 K": 9.3, "200 K": 16.6, "298 K": 20.1, "600 K": 23.5, "1000 K": 24.4}, "isochoric_specific_heat_at_298_K_J_per_g_K": 0.372, "mean_on_site_force_constant_N_per_m": {"Zr": 256, "Al": 62, "C": 211}, "rms_displacement_along_one_axis_at_298_K_Å": {"Zr": 0.053, "Al": 0.141, "C": 0.063}, "rms_displacement_along_one_axis_at_0_K_Å": {"Zr": 0.032, "Al": 0.069, "C": 0.052}, "rms_displacement_by_axis_at_298_K_Å": {"Zr": {"c": 0.056, "perpendicular to c": 0.052}, "Al": {"c": 0.065, "perpendicular to c": 0.166}, "C": {"c": 0.067, "perpendicular to c": 0.061}}}, "structure": {"cell": {"a": 3.335, "c": 19.938}, "sites": [["Zr", "2a", 0, 0, 0], ["Zr", "4f", "1/3", "2/3", 0.1304], ["Al", "2b", 0, 0, 0.25], ["C", "4f", "1/3", "2/3", 0.5709]], "relaxed_in": "r²SCAN", "starting_structure": "a calculated one from the Open Quantum Materials Database"}, "ground_state": {"method": "r²SCAN", "program": "dft", "energy_above_hull_meV_per_atom": 18, "magnetic_order": "none"}, "notes_on_the_results": {"notes": ["The zone's boundary is listed only where a wave doubles the cell. The softest mode there has 87% of its kinetic energy on Zr, and moves the atoms mostly perpendicular to c."]}, "run_times": {"this_property": ["r²SCAN single point (12 atoms, 768 k-points): 20 s on 4 vCPUs (AMD EPYC).", "r²SCAN single point, 24 runs: from 24 s (12 atoms, 768 k-points) to 92 s (24 atoms, 384 k-points) on 16 vCPUs (AMD EPYC), summing to 25 min.", "phonopy, phonon spectrum and thermal properties from given force constants (12 atoms): 2 s on 4 vCPUs (AMD EPYC).", "phonopy, phonon density of states from given force constants (12 atoms): 2 s on 4 vCPUs (AMD EPYC).", "phonopy, phonon dispersion from given force constants (12 atoms): 2 s on 4 vCPUs (AMD EPYC).", "Together these used 6.7 vCPU-hours."]}}